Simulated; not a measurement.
{"formula": "Ag6InO8Cl", "space_group": "Fm-3m", "property": "relaxed structure and formation energy", "method": {"name": "r²SCAN", "program": "dft", "known_error": "On oxides and halides in our tests, it missed measured formation enthalpies by 0.07 eV per atom and volumes by 1% on average. Its competing phases and elements may have used any of our builds. Put on one zero, their energies agreed within 0.13 meV per atom in nine of ten, but about one magnetic run in fifty ended in another state."}, "notes": ["A learned potential took the relaxation's first steps, and DFT finished it. No distortion of lower symmetry was looked for, except any that an order of spins or orbitals brings, so the crystal may be unstable against one.", "The hull is built from a list of measured and predicted phases of these elements, in the same method. Most of those were relaxed by a learned potential and then loosely by DFT, which in a few left the potential's cell as it was.", "In our tests the cohesive energies of 22 transition metals missed by 0.4 eV per atom on average, and a compound carries its elements' errors in proportion.", "The states at the Fermi level are averaged over about 0.1 eV.", "Our list of phases has no other structure of this formula, so none was compared."], "caution": "Some of these results are doubtful; see the notes after them.", "values": {"formation_energy_eV_per_atom": -0.471, "energy_above_hull_meV_per_atom": 2, "cohesive_energy_eV_per_atom": 3.2, "band_gap_eV": 0.0, "states_at_fermi_level_per_eV_per_atom": 0.5, "unenhanced_sommerfeld_coefficient_mJ_per_K2_per_mol_of_atoms": 1.18, "density_g_per_cm3": 6.5, "volume_Å3_per_atom": 14.78, "magnetic_order": "none", "dimensions_of_bonding": 3, "is_polar": false, "nearest_neighbours_Å": {"Ag–O": 2.07, "In–O": 2.32, "Ag–Cl": 3.47}, "neighbours": {"Ag": "4 O at 2.07 Å, 2 In at 3.47 Å, 8 Ag at 3.47 Å and 2 Cl at 3.47 Å", "In": "8 O at 2.32 Å [InO₈ cube]", "Cl": "12 Ag at 3.47 Å", "O": "3 Ag at 2.07 Å and 1 In at 2.32 Å"}, "lowest_mixture_of_other_formulas": [{"formula": "AgO", "space_group": "P2_1/c", "share_of_atoms": 0.5, "formation_energy_eV_per_atom": -0.156, "structure_is_from": "the Materials Project"}, {"formula": "AgInO2", "space_group": "P6_3/mmc", "share_of_atoms": 0.25, "formation_energy_eV_per_atom": -1.243, "structure_is_from": "the Materials Project"}, {"formula": "O2", "space_group": "C2/m", "share_of_atoms": 0.125, "formation_energy_eV_per_atom": -0.028, "structure_is_from": "the Materials Project"}, {"formula": "AgCl", "space_group": "Fm-3m", "share_of_atoms": 0.125, "formation_energy_eV_per_atom": -0.642, "structure_is_from": "the Materials Project"}], "energy_above_that_mixture_meV_per_atom": 2}, "structure": {"cell": {"a": 9.816}, "sites": [["Ag", "24d", 0, 0.25, 0.25], ["In", "4a", 0, 0, 0], ["Cl", "4b", 0.5, 0.5, 0.5], ["O", "32f", 0.1366, 0.1366, 0.1366]], "relaxed_in": "r²SCAN", "before_relaxation": {"source": "a guess, made by putting other elements into another crystal's structure, and relaxing or resizing it with learned potentials", "space_group": "Fm-3m", "cell": {"a": 9.841}, "sites": [["Ag", "24d", 0, 0.25, 0.25], ["In", "4a", 0, 0, 0], ["Cl", "4b", 0.5, 0.5, 0.5], ["O", "32f", 0.137, 0.137, 0.137]]}}, "notes_on_the_results": {"notes": ["Through its 2 Cl and 4 O, Ag shares edges with 8 Ag and 2 In, and corners with 14 Ag (Ag–Cl–Ag 90 to 180°). Through its 8 O, In shares edges with 12 Ag.", "The formation energy is relative to fcc Ag, tetragonal In, Cl₂ molecules and O₂ molecules.", "The relaxed crystal is itself among the listed phases, one built by analogy with a form of Cu₆InClO₈.", "No lower state came from starting with parallel or opposed spins. The relaxation ended with a net 0.26 μB in its cell of 16 atoms, which counts as only a trace, so the final run had no spin.", "By the formula's charges, there are holes on its Ag or its anions, which r²SCAN may spread too far. So the real crystal may have moments or a gap, as most other salts with such holes do in our calculations."]}, "run_times": {"relaxation_and_ground_state": ["The learned potential PET-MAD, first guess at the structure, which DFT may not use (16 atoms): 9 s on 4 vCPUs (Intel Xeon).", "r²SCAN single point, 10 runs (16 atoms): from 6 s (5×5×5 k-mesh, light settings) to 26 s (5×5×5 k-mesh, spin-polarised, light settings) on 4 vCPUs (Intel Xeon), summing to 2.7 min.", "r²SCAN single point, 6 runs (32 atoms, 54 k-points, spin-polarised, light settings): 9 to 30 s each on 16 vCPUs, summing to 1.9 min.", "r²SCAN relaxation, 3 runs (16 atoms): from 7 s (7×7×7 k-mesh, 2 steps) to 14 s (6×6×6 k-mesh, spin-polarised, 5 steps) on 16 vCPUs, summing to 32 s.", "r²SCAN single point with band energies (16 atoms, 6×6×6 k-mesh, bands at 45 k-points): 4 s on 16 vCPUs (AMD EPYC).", "Together these used 51 vCPU-minutes."]}}